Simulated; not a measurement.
{"formula": "HfTi2AgN", "space_group": "P4/mmm", "property": "magnetic moments under pressure", "method": {"name": "r²SCAN, from cells of slightly less and more volume with the shape and atoms relaxed, at 0 K", "program": "dft", "known_error": "In our tests of r²SCAN on three strongly magnetic metals, the net moment's fall with pressure was within 12% of the measured one in two of them, but three times too small in YFe₂, and in 29 crystals whose d ln m/d ln V was 1 or more, another meta-GGA found no magnetic order in half, and typically differed by a factor of two in the rest."}, "notes": ["The values leave out spin–orbit coupling."], "caution": "The crystal's structure or ground state is in some doubt; see the notes after the results.", "structure": {"cell": {"a": 4.138, "c": 4.422}, "sites": [["Hf", "1a", 0, 0, 0], ["Ti", "2e", 0, 0.5, 0.5], ["Ag", "1c", 0.5, 0.5, 0], ["N", "1b", 0, 0, 0.5]], "relaxed_in": "r²SCAN", "starting_structure": "a calculated one from the Alexandria database"}, "values": {"log_moment_slope_with_log_volume": 1.79, "hydrostatic_bulk_modulus_GPa": 172}, "ground_state": {"method": "r²SCAN", "program": "dft", "energy_above_hull_meV_per_atom": 77, "magnetic_order": "antiferromagnetic"}, "notes_on_the_results": {"notes": ["With 2% less and more volume (steps of 0.02 in ln V), and the shape and atoms relaxed, in the same magnetic order, the pressure changes by +3.58 and −3.28 GPa, which is a bulk modulus of 172 GPa. Each 1% of volume changes a by 0.33% and c by 0.33%.", "The integral of the spin density's size, which is 0.27 μB per atom, changes by −3.56% when squeezed and by +3.62% when stretched, so d ln m/d ln V is 1.79.", "The remaining notes are on the crystal's structure and ground state.", "DFT often gives a metal weak moments that the real one lacks, so this one's may not be real."]}, "run_times": {"this_property": ["r²SCAN relaxation in a fixed cell, 5 runs (10 atoms, 576 k-points, spin-polarised, 1 step): 11 to 39 s each on 16 vCPUs, summing to 2.0 min."]}}